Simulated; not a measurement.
{"formula": "GaAlO3", "space_group": "Pna2_1", "property": "orbital make-up of the electronic states", "method": {"name": "r²SCAN, with Löwdin's projections of the states", "program": "our DFT code", "known_error": "In our tests on 61 crystals, our DFT code and VASP agreed within 0.05 eV on a centre and 1 point on a share nine times in ten, but another choice of orbitals often changes a share by 10 to 60% of itself, and typically moves a centre by 0.1 eV, or by 0.3 for an early metal's d and 0.7 for a metal's p."}, "notes": ["Our DFT code projects the states on free atoms' orbitals, made orthogonal by Löwdin's method, and our own script averages over energy, so counts and shares are approximate.", "A shell's centre is the mean energy of the middle 80% of its filled states, over all its element's atoms, and its marks are the means around their 10% and 90% points. Its count includes its share of the bonds, so a formally empty shell has one too.", "What a shell has below the lowest energy that is counted, as in the 2s bands of N, O and F, is left out, so its count can be short.", "Energies are from the valence-band top, and states are counted down to −12 eV, or −17 for Ga 4s. A shell may have gaps between its marks, so its centre is a mean and needn't be a level. Weight in a distant band can pull a mark far out, and the centre too.", "The shares of the highest filled and the lowest empty state are means over any states that are degenerate with them. Those within 0.3 eV can differ, since a flatter band nearby can outweigh that state.", "The remaining notes are on the crystal's structure and ground state.", "The gap in r²SCAN is typically 20 to 30% too narrow, by our tests."], "caution": "Some of these results are doubtful; see the notes after them.", "values": {"filled_shells": {"Ga 4s": {"electrons_per_atom": 0.5, "centre_eV": -6.02, "lower_mark_eV": -6.9, "upper_mark_eV": -3.5}, "Ga 4p": {"electrons_per_atom": 0.7, "centre_eV": -3.88, "lower_mark_eV": -5.9, "upper_mark_eV": -1.9}, "Al 3p": {"electrons_per_atom": 0.7, "centre_eV": -3.6, "lower_mark_eV": -5.6, "upper_mark_eV": -1.6}, "O 2p": {"electrons_per_atom": 5.0, "centre_eV": -2.65, "lower_mark_eV": -5.7, "upper_mark_eV": -0.5}}, "shares_within_0.3_eV_of_the_valence_band_top_percent": {"O 2p": 97, "Al 3p": 1, "the rest": 2}, "shares_within_0.3_eV_of_the_conduction_band_bottom_percent": {"Ga 4s": 41, "O 2p": 9, "Al 3p": 2, "Ga 4p": 2, "the rest": 45}, "shares_of_the_highest_filled_state_percent": {"O 2p": 98, "the rest": 2}, "shares_of_the_lowest_empty_state_percent": {"Ga 4s": 44, "O 2p": 6, "Al 3p": 1, "the rest": 49}}, "structure": {"cell": {"a": 4.94, "b": 8.513, "c": 9.063}, "sites": [["Ga", "4a", 0.1811, 0.1495, 0], ["Ga", "4a", 0.1848, 0.8421, 0.1862], ["Al", "4a", 0.1787, 0.4659, 0.2016], ["Al", "4a", 0.1888, 0.1576, 0.4093], ["O", "4a", 0.0175, 0.6793, 0.0592], ["O", "4a", 0.0301, 0.3359, 0.0597], ["O", "4a", 0.0372, 0.0126, 0.5605], ["O", "4a", 0.1491, 0.8308, 0.8223], ["O", "4a", 0.1511, 0.5073, 0.7909], ["O", "4a", 0.1685, 0.155, 0.7954]], "relaxed_in": "r²SCAN", "starting_structure": "a calculated one from the Materials Project"}, "ground_state": {"method": "r²SCAN", "program": "our DFT code", "energy_above_hull_meV_per_atom": 30, "magnetic_order": "none"}, "notes_on_the_results": {"notes": ["The rest of the states lies in shells that aren't named, such as most elements' outer s, or in no orbital, as between the atoms. At the conduction-band bottom it is so large that the named shells are a poor description."]}, "run_times": {"this_property": ["Our DFT code, r²SCAN single point with density of states (40 atoms, 45 k-points, 462-point k-mesh for the density of states): 69 s on 16 vCPUs (AMD EPYC)."]}}